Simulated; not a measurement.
{"formula": "Rb4Na2BiP", "space_group": "P-6m2", "property": "refractive index and optical absorption", "method": {"name": "r²SCAN+rVV10 by independent particles, moved to HSE06's gap, without excitons, local fields, phonons or spin–orbit coupling", "program": "dft", "known_error": "In our test on PbTe, whose gap spin–orbit coupling nearly closes, this method falsely made it a solar cell of 28% efficiency."}, "notes": ["If p, d or f levels of Bi form a band edge, spin–orbit coupling mixes them, which can brighten a weak or forbidden transition, though not one that parity forbids, and can shrink the spread between polarisations.", "The remaining notes are on the crystal's structure and ground state.", "Without spin–orbit coupling, the gap in r²SCAN+rVV10 of a compound of Pb, Bi or Po can be far wider than the real one, as it is in PbTe and Bi₂Te₃.", "With spin–orbit coupling a gap in r²SCAN+rVV10 is usually too narrow, so it needn't be nearer the real one than the gap without."], "caution": "Some of these results are doubtful; see the notes after them.", "structure": {"cell": {"a": 5.545, "c": 11.322}, "sites": [["Rb", "2g", 0, 0, 0.3456], ["Rb", "2h", "1/3", "2/3", 0.1764], ["Na", "1e", "2/3", "1/3", 0], ["Na", "1f", "2/3", "1/3", 0.5], ["Bi", "1a", 0, 0, 0], ["P", "1d", "1/3", "2/3", 0.5]], "relaxed_in": "r²SCAN+rVV10", "starting_structure": "a calculated one from the Open Quantum Materials Database"}, "values": {"refractive_index_at_long_wavelengths": 2.71, "electronic_permittivity": 7.33, "refractive_index_at_589_nm": 3.01, "refractive_index_at_589_nm_by_polarisation": {"across c": 2.98, "along c": 3.12}, "birefringence_at_long_wavelengths": 0.15, "birefringence_at_589_nm": 0.137, "abbe_number": null, "onset_of_direct_absorption_at_1_per_μm_eV": 0.82, "onset_above_band_gap_eV": 0.39, "onset_of_direct_absorption_at_10_per_μm_eV": 1.86, "direct_absorption_at_589_nm_per_μm": 30, "efficiency_of_an_ideal_solar_cell_0.5_μm_thick_by_direct_absorption_percent": 10.0}, "ground_state": {"method": "r²SCAN+rVV10", "program": "dft", "energy_above_hull_meV_per_atom": 30, "magnetic_order": "none"}, "notes_on_the_results": {"notes": ["Spin–orbit coupling takes much of HSE06's gap, so this spectrum, which lacks it, may be far from the real one.", "Every transition is moved up by 0.12 eV, which makes the least direct gap 0.44 eV, as in HSE06. That is also its band gap.", "The transition across r²SCAN+rVV10's least direct gap, at Γ, is weak: its Kane energy 2|p|²/m is 0.74 eV, as a mean over polarisations (1.1 across c and 0.00 along c). That is summed over the 2 transitions within about 0.03 eV of the lowest. The first transition at that point whose mean Kane energy is 1 eV or more lies 0.39 eV higher.", "Direct absorption that is under 1 per μm, but can still matter in a thick piece, begins at the least direct gap of 0.44 eV.", "Some polarisation reaches 1 per μm at 0.65 eV, and at 0.97 eV all of them do, a spread of 0.33 eV. By axis, it is first reached at 0.65 eV across c and 0.97 eV along c.", "Up to 7 eV, the mean ε₂, smoothed by 0.1 eV, has peaks of 8.9 at 2.2 eV, 9.3 at 3.5 eV and 6.7 at 4.2 eV.", "Light of 589 nm lies above the direct gap, so the index there is the real part of a complex one, which we haven't tested and which can change fast with the wavelength. The mean index doesn't rise from 656 nm to 486, where it is 3.27 and 1.81, so it has no Abbe number.", "Sunlight (AM1.5G) offers 66.8 mA/cm² above the band gap of 0.44 eV, of which a film 500 nm thick on a mirror, with no reflection at its front, absorbs 59.1. With only the radiative loss of a perfect absorber with that gap, a film's efficiency would be 10.0%.", "Spin–orbit coupling, which is left out, leaves little or no band gap, and may move the onsets too. A solar cell's efficiency could be far from this one.", "The onsets share the error of HSE06's gap. In our tests on 27 semiconductors to which it gave under 1 eV, HSE06 missed the measured gap by 0.2 eV on average."]}, "run_times": {"this_property": ["HSE06 single point with band energies (8 atoms, 75 k-points, bands at 5 k-points): 23 s on 16 vCPUs (Intel Xeon).", "r²SCAN+rVV10 single point with independent-particle optics (8 atoms, 196 k-points, 89 bands, k·p interpolation between the k-points): 82 s on 4 vCPUs (Intel Xeon).", "r²SCAN+rVV10 single point with independent-particle optics (8 atoms, 196 k-points, 1 k-point for the optics, 12 empty bands): 52 s on 4 vCPUs (Intel Xeon).", "Together these used 15 vCPU-minutes."]}}